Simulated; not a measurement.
{"formula": "BaO2", "space_group": "I4/mmm", "property": "barrier to an ion's migration", "of": {"ion": "Ba", "charge": 2, "mechanism": "vacancy", "path": "the easiest"}, "method": {"name": "HSE06 in a supercell, on paths from nudged elastic bands in the learned potential PET-MAD", "program": "The DFT code, with UPET 0.3.1 and ASE 3.30 for the paths", "known_error": "In our tests on 21 barriers of charged defects in insulators, nearly all of them vacancies, HSE06 missed the measured one by 0.16 eV on average and was too low in 17, where r²SCAN missed by 0.13 eV."}, "notes": ["The barrier is the least energy, above the lowest form of one isolated vacancy, at which the hops that were found join into an endless path. The energy to make the vacancy, its binding to other defects, and zero-point motion are left out.", "The supercell has 48 atoms and repeats every 10.3 Å, with the crystal's lattice held. The vacancy is made by removing Ba²⁺, against a uniform background charge, so no polaron goes with it. The lattice is r²SCAN's, and HSE06's own could give another barrier. The potential has no notion of charge, so its own energies may be those of another charge.", "The potential's own values and the size corrections come from structures that the learned potential PET-MAD relaxed and DFT didn't. The potential was trained on r²SCAN, and has no notion of charge.", "Each energy has its own size correction, for the strain between the defect and its periodic copies, which the potential finds in a cell of 288 atoms. By a sum over point charges, the charge's interaction with its copies makes the barrier too high by about 0.9 eV divided by the static permittivity, which wasn't calculated.", "HSE06 samples the supercell's whole zone with one special k-point.", "Fixed settings of the search for hops, unless a run says otherwise: BFGS relaxes the defect's forms to 0.015 eV/Å or for 150 steps, whichever comes first. A band starts with 5 to 9 images between its ends, and has springs of 1 eV/Å² and the improved tangent. FIRE moves it to 0.3 eV/Å or for 25 steps, and then, with its top image climbing and looser limits for the others, to 0.04 eV/Å or for 80 steps. A band that passes a resting place is split there. A top image that hasn't settled is then moved on its own, by BFGS. A hop is given up if its ends relax to other places, if over 0.12 eV/Å is left on its top image, or if an atom jumps over 2.2 Å between images. In a larger cell BFGS relaxes each form and saddle to 0.01 eV/Å or for 110 steps, with a saddle kept from moving along its band. Any band still running 120 minutes into the search is stopped, and so is any relaxation at 180 minutes.", "Fixed settings of DFT's correction of a hop: it takes up to 10 quasi-Newton steps, which start from the potential's force constants and move no atom over 0.2 Å. They end once the next is predicted to change the energy by under 0.02 eV, or 0.06 after the last that is allowed, and that change is added. A saddle whose first forces reach 0.15 eV/Å (rms) is also tested by a step off it, if any step is left. HSE06 takes its own such steps after the semilocal functional's, from that one's geometry and force constants wherever it has settled the cell.", "The remaining notes are on the crystal's structure and ground state.", "The gap in r²SCAN is typically 20 to 30% too narrow, by our tests."], "caution": "Some of these results are doubtful; see the notes after them.", "values": {"barrier_eV": 1.08, "path_crosses_the_crystal": "in the ab plane", "hops_calculated_in_DFT": [{"between": "two Ba sites", "length_Å": 3.81, "direction": "along a", "saddle_above_the_lowest_form_eV": 1.08}], "neighbours_of_the_moving_ion": {"at_the_limiting_saddle": "6 O at 2.47 to 2.86 Å", "nearest_other_atom_there": "O at 3.58 Å", "nearest_O_there_had_they_not_moved": "1.94 to 3.01 Å", "nearest_O_when_it_is_on_its_lattice_site": "10 at 2.69 to 2.79 Å"}, "size_correction_in_the_barrier_eV": -0.27, "by_the_learned_potential_alone": {"barrier_eV": 1.26, "energies_along_the_limiting_hop_without_size_correction_eV": [0.0, 0.24, 0.79, 1.35, 1.53, 1.32, 0.77, 0.23, 0.0], "limiting_hop_bows_by_Å": 0.3}}, "structure": {"cell": {"a": 3.81, "c": 6.858}, "sites": [["Ba", "2a", 0, 0, 0], ["O", "4e", 0, 0, 0.3921]], "relaxed_in": "r²SCAN", "starting_structure": "a measured one from the Crystallography Open Database"}, "ground_state": {"method": "r²SCAN", "program": "dft", "energy_above_hull_meV_per_atom": 0, "magnetic_order": "none"}, "notes_on_the_results": {"notes": ["For comparison, r²SCAN by the DFT code puts the limiting saddle 1.24 eV above the same form of the vacancy, with the same correction for the cell's size, where HSE06 has 1.08.", "On the vacancy as r²SCAN had relaxed it, HSE06 found forces of 0.47 eV/Å (rms), and took 1 step, which moved atoms by up to 0.03 Å. On the saddle as r²SCAN had relaxed it, HSE06 found forces of 0.47 eV/Å (rms), and took 1 step, which moved atoms by up to 0.07 Å.", "HSE06's barrier was sought only for the easiest path. In the semilocal functional, the easiest path takes 1.24 eV, and joining hops into one network in all three directions takes 2.03 eV, by a calculation that rests partly on structures which only the potential relaxed.", "In the supercell the potential has 1.53 eV for the saddle that limits its own easiest path, and on the same structures, with no atom moved, a second potential, PET-OMat, has 1.46 eV.", "The search follows a limited number of forms and hops, and can miss a lower path. Of 3 candidate hops, 2 were followed to a saddle.", "The remaining notes are on the crystal's structure and ground state.", "Learned potentials relaxed some other structures of this formula and put them higher, and DFT didn't calculate them, so one may still be lower."]}, "run_times": {"this_property": ["HSE06 single point, 6 runs: from 4 s (3 atoms, 5×5×5 k-mesh) to 28 s (47 atoms, 1 k-point, charged cell) on 16 vCPUs (AMD EPYC), summing to 2.0 min.", "r²SCAN single point, 6 runs: from 2 s (3 atoms, 5×5×5 k-mesh) to 23 s (47 atoms, 1 k-point, charged cell) on 4 vCPUs, summing to 68 s.", "The learned potential PET-MAD, relaxations and nudged elastic bands for a vacancy's hops (47 atoms, at least 2 paths, minima and saddles relaxed again with 287 atoms): 2.8 min on 16 vCPUs (AMD EPYC).", "The learned potential PET-MAD, finite-difference Hessian to precondition DFT's steps, 2 runs (47 atoms): 27 to 69 s each on 4 vCPUs.", "Together these used 88 vCPU-minutes."]}}